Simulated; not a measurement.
{"formula": "Ba3H5I", "space_group": "Cmcm", "property": "orbital make-up of the electronic states", "method": {"name": "r²SCAN, with Löwdin's projections of the states", "program": "our DFT code", "known_error": "In our tests on 61 crystals, our DFT code and VASP agreed within 0.05 eV on a centre and 1 point on a share nine times in ten, but another choice of orbitals often changes a share by 10 to 60% of itself, and typically moves a centre by 0.1 eV, or by 0.3 for an early metal's d and 0.7 for a metal's p."}, "notes": ["Our DFT code projects the states on free atoms' orbitals, made orthogonal by Löwdin's method, and our own script averages over energy, so counts and shares are approximate.", "A shell's centre is the mean energy of the middle 80% of its filled states, over all its element's atoms, and its marks are the means around their 10% and 90% points. Its count includes its share of the bonds, so a formally empty shell has one too.", "Energies are from the valence-band top, and states are counted down to −12 eV, or −17 for Ba 5p and I 5p. A shell may have gaps between its marks, so its centre is a mean and needn't be a level. Weight in a distant band can pull a mark far out, and the centre too.", "The shares of the highest filled and the lowest empty state are means over any states that are degenerate with them. Those within 0.3 eV can differ, since a flatter band nearby can outweigh that state.", "The rest of the states lies in shells that aren't named, such as most elements' outer s, or in no orbital, as between the atoms. Most metals' empty p shells aren't projected on, so their neighbours' counts and shares take in part of that weight.", "The empty d shell of Ba is projected on for the shares, and not for the counts.", "The d shell of Ba is wide enough to take in part of the neighbours' states, so its weight in the filled states can be too high.", "These states are calculated without spin–orbit coupling, which would split Ba 5p and I 5p.", "The remaining notes are on the crystal's structure and ground state.", "The gap in r²SCAN is typically 20 to 30% too narrow, by our tests."], "structure": {"cell": {"a": 4.371, "b": 14.121, "c": 12.807}, "sites": [["Ba", "4c", 0, 0.0897, 0.25], ["Ba", "8f", 0, 0.3762, 0.0351], ["H", "4a", 0, 0, 0], ["H", "8f", 0, 0.1911, 0.0648], ["H", "8f", 0, 0.4617, 0.6443], ["I", "4c", 0, 0.8138, 0.25]], "relaxed_in": "r²SCAN", "starting_structure": "a calculated one from the Alexandria database"}, "values": {"filled_shells": {"Ba 5p": {"electrons_per_atom": 6.0, "centre_eV": -12.06, "lower_mark_eV": -12.5, "upper_mark_eV": -11.7}, "H 1s": {"electrons_per_atom": 1.6, "centre_eV": -1.22, "lower_mark_eV": -2.0, "upper_mark_eV": -0.6}, "I 5p": {"electrons_per_atom": 5.7, "centre_eV": -2.66, "lower_mark_eV": -3.2, "upper_mark_eV": -1.8}}, "shares_within_0.3_eV_of_the_valence_band_top_percent": {"H 1s": 73, "Ba 5d": 20, "I 5p": 2, "the rest": 5}, "shares_within_0.3_eV_of_the_conduction_band_bottom_percent": {"Ba 5d": 87, "H 1s": 2, "I 5p": 1, "the rest": 10}, "shares_of_the_highest_filled_state_percent": {"H 1s": 74, "Ba 5d": 20, "I 5p": 2, "the rest": 4}, "shares_of_the_lowest_empty_state_percent": {"Ba 5d": 92, "the rest": 8}}, "ground_state": {"method": "r²SCAN", "program": "our DFT code", "energy_above_hull_meV_per_atom": 11, "magnetic_order": "none"}, "notes_on_the_results": {"notes": ["The highest energy at which Ba 5p holds most of the states is −11.48 eV, and the next band begins 8.05 eV above that."]}, "run_times": {"this_property": ["Our DFT code, r²SCAN single point with density of states, 2 runs (18 atoms, 108 k-points, 845-point k-mesh for the density of states): 23 to 52 s each on 16 vCPUs.", "Of these, the runs added for the analysis of the shells (methods run: r²SCAN) used 6.1 vCPU-minutes.", "Of these, the runs added for the analysis of the band edges (methods run: r²SCAN) used 14 vCPU-minutes.", "A calculation may also rest on runs that weren't added for it."]}}